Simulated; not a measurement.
{"formula": "C6H6N9Na3O3", "space_group": "P-62c", "property": "electric field gradients and quadrupole couplings", "method": {"name": "r²SCAN+rVV10", "program": "dft", "known_error": "In our tests on 74 crystals, 83 quadrupole couplings of various elements lay typically 10% from the measured ones, and within 25% four times in five, though small ones can be far off."}, "notes": ["The gradients are for atoms at rest. Vzz is the tensor's principal value of largest size. A coupling is the size of eQVzz/h, for the isotope's tabulated quadrupole moment Q (Stone, IAEA, INDC(NDS)-0833, 2021). A site's number counts its element's sites in the structure's order.", "Our tests had no ²H, and no ¹⁴N in a molecule. Where water or a CH₃, NH₃ or NH₄ group turns, a measured coupling is an average, and can be far smaller.", "The remaining notes are on the crystal's structure and ground state.", "The gap in r²SCAN+rVV10 is typically 20 to 30% too narrow, by our tests."], "caution": "Some of these results are doubtful; see the notes after them.", "values": {"sites": {"Na": {"Vzz_1e21_V_per_m2": -0.58, "asymmetry": 0.75, "Vzz_axis": "at 44° to its shortest bond (to N)", "isotope": "23Na", "quadrupole_coupling_size_MHz": 1.47, "highest_NQR_line_MHz": 0.802}, "C1": {"Vzz_1e21_V_per_m2": 2.68, "asymmetry": 0.14}, "C2": {"Vzz_1e21_V_per_m2": -3.44, "asymmetry": 0.05}, "O": {"Vzz_1e21_V_per_m2": -13.8, "asymmetry": 0.83, "isotope": "17O", "quadrupole_coupling_size_MHz": 8.56, "highest_NQR_line_MHz": 2.33}, "N1": {"Vzz_1e21_V_per_m2": -3.75, "asymmetry": 0.61, "isotope": "14N", "quadrupole_coupling_size_MHz": 1.85, "highest_NQR_line_MHz": 1.67}, "N2": {"Vzz_1e21_V_per_m2": 7.2, "asymmetry": 0.09, "isotope": "14N", "quadrupole_coupling_size_MHz": 3.56, "highest_NQR_line_MHz": 2.75}, "N3": {"Vzz_1e21_V_per_m2": -5.37, "asymmetry": 0.91, "isotope": "14N", "quadrupole_coupling_size_MHz": 2.66, "highest_NQR_line_MHz": 2.6}, "H1": {"Vzz_1e21_V_per_m2": 2.76, "asymmetry": 0.18, "isotope": "2H", "quadrupole_coupling_size_MHz": 0.191, "highest_NQR_line_MHz": 0.152}, "H2": {"Vzz_1e21_V_per_m2": 4.22, "asymmetry": 0.11, "isotope": "2H", "quadrupole_coupling_size_MHz": 0.292, "highest_NQR_line_MHz": 0.226}}}, "structure": {"cell": {"a": 10.169, "c": 6.396}, "sites": [["Na", "6g", 0.4052, 0, 0], ["C", "6h", 0.0615, 0.1485, 0.25], ["C", "6h", 0.1247, 0.7359, 0.25], ["O", "6h", 0.464, 0.2016, 0.25], ["N", "6h", 0.0838, 0.6059, 0.25], ["N", "6h", 0.118, 0.301, 0.25], ["N", "6h", 0.155, 0.0909, 0.25], ["H", "6h", 0.3564, 0.1785, 0.25], ["H", "6h", 0.5228, 0.3112, 0.25]], "relaxed_in": "r²SCAN+rVV10", "starting_structure": "a calculated one from the Materials Project"}, "ground_state": {"method": "r²SCAN+rVV10", "program": "dft", "energy_above_hull_meV_per_atom": 117, "magnetic_order": "none"}, "notes_on_the_results": {"notes": ["Where the asymmetry is near 1, Vzz's sign and axis say little."]}, "run_times": {"this_property": ["r²SCAN+rVV10 single point with electric field gradients (54 atoms, 96 k-points): 24 s on 16 vCPUs (AMD EPYC)."]}}